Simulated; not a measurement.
{"formula": "CuScSb2S5", "space_group": "Cmc2_1", "property": "point defect", "of": {"defect": "Gd on Sb's site", "site": ["Sb", "4a", 0, 0.3491, 0.7845]}, "method": {"name": "HSE06 supercell at one k-point, with the atoms held where r²SCAN+rVV10 left them after a search in PBEsol, and corrected for its size, with the 4f electrons of Gd held in the core, as many as Gd³⁺ has", "program": "VASP 6.6.1, with our DFT code for the band gap and the permittivities, and pydefect 0.10.1 for the correction", "known_error": "This sort of defect wasn't checked systematically, but donors' levels deeper than 0.1 eV were 0.3 eV from measured ones on average, and anion vacancies' 0.5 eV; any level at which the 4f shell of Gd gains or loses an electron is missing, and so is any charge that needs one."}, "notes": ["Charges from +2 to −2 were calculated, in a supercell of 54 atoms whose images lie 10.6 Å apart. There, at one mean-value k-point, away from Γ, VASP relaxed 18 defect structures with PBEsol, and then, with r²SCAN+rVV10, the best at each charge that the defect held. A relaxation stops, often at its first step in the second functional, once it is predicted to gain under 4 meV more in the first or 8 meV in the second, and that gain is counted. One that runs out of steps may have up to 50 meV left. The size correction (after Kumagai and Oba) uses a static permittivity of 13 to 40 by axis. Of two sites it is on the one that is lowest at a charge of 0, by 0.40 eV in PBEsol. Its other charges were started only there, and on another site its levels may differ.", "The 4f electrons of Gd are held in the core, so any band edge, level or trapping that they would bring is left out.", "An electron that might trap itself beside it wasn't sought. Only the nearest neighbours are listed, so longer bonds may be left out.", "The remaining notes are on the crystal's structure and ground state.", "r²SCAN+rVV10 puts Cu's and Ag's filled d levels too high, so such a compound's gap is typically 0.6 to 1.1 eV too narrow, and can close."], "structure": {"cell": {"a": 3.777, "b": 17.925, "c": 11.718}, "sites": [["Cu", "4a", 0, 0.0737, 0], ["Sc", "4a", 0, 0.2997, 0.4495], ["Sb", "4a", 0, 0.3491, 0.7845], ["Sb", "4a", 0, 0.4123, 0.1866], ["S", "4a", 0, 0.0058, 0.163], ["S", "4a", 0, 0.1524, 0.4346], ["S", "4a", 0, 0.189, 0.0922], ["S", "4a", 0, 0.2115, 0.795], ["S", "4a", 0, 0.4412, 0.395]], "relaxed_in": "r²SCAN+rVV10", "starting_structure": "a calculated one from the Alexandria database"}, "values": {"host_band_gap_eV": 1.58, "stable_charges": [0], "transition_levels": []}, "ground_state": {"method": "r²SCAN+rVV10", "program": "our DFT code", "energy_above_hull_meV_per_atom": 16, "magnetic_order": "none"}, "notes_on_the_results": {"notes": ["VASP then ran HSE06 on three of the defect's structures and on the perfect cell, with the atoms held. Those are the states that were stable in r²SCAN or might become so, and the hybrid hasn't tested any other charge. The valence-band top is the perfect cell's highest level, moved by r²SCAN's step from its k-point to the true top, and the gap of 1.6 eV is HSE06's by our DFT code. These values leave out spin–orbit coupling, which narrows the ground state's gap by 0.02 eV.", "The defect is neutral at every Fermi level, with no level found in the gap. No positive state was found to be stable in the gap. No negative state was found to be stable in the gap (though the crossing (0/−2) lies only 0.01 eV inside the conduction band).", "Counting from the valence-band top, the study from r²SCAN+rVV10's energies, in the same gap, has no level in the gap.", "At a charge of 0, it has 7 S at 2.79 to 3.02 Å, where Sb had 3 S at 2.47 to 2.58 Å, and lies 0.5 Å off the site."]}, "run_times": {"this_property": ["Our DFT code, r²SCAN single point, 2 runs (18 atoms): 16 s (24 k-points) and 47 s (120 k-points) on 4 vCPUs (AMD EPYC).", "Our DFT code, r²SCAN single point with band energies, 2 runs (18 atoms, 81 k-points): 16 s (bands at 16 k-points) and 26 s (bands at 86 k-points) on 16 vCPUs (AMD EPYC).", "Our DFT code, HSE06 single point with band energies (18 atoms, 60 k-points, bands at 2 k-points): 2.4 min on 32 vCPUs (Intel Xeon).", "Our DFT code, r²SCAN single point with band energies (18 atoms, 81 k-points, bands at 4 k-points): 25 s on 4 vCPUs (Intel Xeon).", "Our DFT code, r²SCAN DFPT Γ-point phonons, permittivity and Born charges with their ground state (18 atoms, 81 k-points, further k-points of its own for the field's response): 2.3 min on 16 vCPUs (Intel Xeon).", "pydefect, finite-size charge corrections, 19 runs: 2 to 4 s each on 4 vCPUs (AMD EPYC), summing to 50 s.", "Its runs, timed or not, include those on the perfect crystal, and the semilocal search for the defect's structures."]}}